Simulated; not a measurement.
{"formula": "NaMgAl(SO4)3", "space_group": "R3c", "property": "Bader charges", "method": {"name": "r²SCAN, with Bader's analysis of the density", "program": "our DFT code", "known_error": "In our tests on over 100 crystals, our DFT code's and VASP's mean charges of an element differed by 0.01 e in the median, and by about 0.3 e at most, in perchlorates, where our DFT code's match a calculation with all the electrons."}, "notes": ["A Bader charge is not an oxidation state: in a salt it's usually smaller, and in an alloy it also counts how the atoms share the space.", "Our own script averages the atoms' charges, and gives any maximum of the density on a bond between two like atoms of a non-metal or metalloid to those atoms.", "The remaining notes are on the crystal's structure and ground state.", "The gap in r²SCAN is typically 20 to 30% too narrow, by our tests."], "structure": {"cell": {"a": 8.401, "c": 21.506}, "sites": [["Na", "6a", 0, 0, 0.0008], ["Mg", "6a", 0, 0, 0.143], ["Al", "6a", 0, 0, 0.3513], ["S", "18b", 0.0488, 0.37, 0.4145], ["O", "18b", 0.0108, 0.202, 0.6922], ["O", "18b", 0.0429, 0.19, 0.4108], ["O", "18b", 0.1428, 0.472, 0.7527], ["O", "18b", 0.1581, 0.4613, 0.4713]], "relaxed_in": "r²SCAN", "starting_structure": "a calculated one from the Materials Project"}, "values": {"mean_charges_e": {"Na": 0.91, "Mg": 1.79, "Al": 2.64, "S": 4.17, "O": -1.49}, "mean_basin_volumes_Å3": {"Na": 9.3, "Mg": 4.3, "Al": 3.3, "S": 3.4, "O": 15.7}}, "ground_state": {"method": "r²SCAN", "program": "our DFT code", "energy_above_hull_meV_per_atom": 8, "magnetic_order": "none"}, "run_times": {"this_property": ["Our DFT code, r²SCAN single point with Bader charges (36 atoms, 108 k-points): 21 s on 16 vCPUs (Intel Xeon)."]}}